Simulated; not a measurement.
{"formula": "C22H22N2O6", "space_group": "P-1", "property": "electric field gradients and quadrupole couplings", "method": {"name": "r²SCAN+rVV10", "program": "dft", "known_error": "In our tests on 74 crystals, 83 quadrupole couplings of various elements lay typically 10% from the measured ones, and within 25% four times in five, though small ones can be far off."}, "notes": ["The gradients are for atoms at rest. Vzz is the tensor's principal value of largest size. A coupling is the size of eQVzz/h, for the isotope's tabulated quadrupole moment Q (Stone, IAEA, INDC(NDS)-0833, 2021). A site's number counts its element's sites in the structure's order.", "Our tests had no ²H, and no ¹⁴N in a molecule. Where water or a CH₃, NH₃ or NH₄ group turns, a measured coupling is an average, and can be far smaller.", "The remaining notes are on the crystal's structure and ground state.", "In a crystal of molecules, the gap in r²SCAN+rVV10 was typically 35 to 45% narrower than by G₀W₀ in our tests."], "caution": "Some of these results are doubtful; see the notes after them.", "values": {"sites": {"C1": {"Vzz_1e21_V_per_m2": 2.68, "asymmetry": 0.87}, "C2": {"Vzz_1e21_V_per_m2": 2.17, "asymmetry": 0.75}, "C3": {"Vzz_1e21_V_per_m2": -1.17, "asymmetry": 0.87}, "C4": {"Vzz_1e21_V_per_m2": 2.2, "asymmetry": 0.65}, "C5": {"Vzz_1e21_V_per_m2": 3.0, "asymmetry": 0.13}, "C6": {"Vzz_1e21_V_per_m2": 2.74, "asymmetry": 0.19}, "C7": {"Vzz_1e21_V_per_m2": 0.93, "asymmetry": 0.97}, "C8": {"Vzz_1e21_V_per_m2": 3.81, "asymmetry": 0.41}, "C9": {"Vzz_1e21_V_per_m2": 3.16, "asymmetry": 0.03}, "C10": {"Vzz_1e21_V_per_m2": 3.86, "asymmetry": 0.89}, "C11": {"Vzz_1e21_V_per_m2": 3.01, "asymmetry": 0.11}, "H1": {"Vzz_1e21_V_per_m2": 2.68, "asymmetry": 0.06, "isotope": "2H", "quadrupole_coupling_size_MHz": 0.185, "highest_NQR_line_MHz": 0.142}, "H2": {"Vzz_1e21_V_per_m2": 2.82, "asymmetry": 0.04, "isotope": "2H", "quadrupole_coupling_size_MHz": 0.195, "highest_NQR_line_MHz": 0.148}, "H3": {"Vzz_1e21_V_per_m2": 2.71, "asymmetry": 0.01, "isotope": "2H", "quadrupole_coupling_size_MHz": 0.187, "highest_NQR_line_MHz": 0.141}, "H4": {"Vzz_1e21_V_per_m2": 2.88, "asymmetry": 0.07, "isotope": "2H", "quadrupole_coupling_size_MHz": 0.199, "highest_NQR_line_MHz": 0.153}, "H5": {"Vzz_1e21_V_per_m2": 2.88, "asymmetry": 0.06, "isotope": "2H", "quadrupole_coupling_size_MHz": 0.199, "highest_NQR_line_MHz": 0.152}, "H6": {"Vzz_1e21_V_per_m2": 2.8, "asymmetry": 0.04, "isotope": "2H", "quadrupole_coupling_size_MHz": 0.193, "highest_NQR_line_MHz": 0.147}, "H7": {"Vzz_1e21_V_per_m2": 2.75, "asymmetry": 0.03, "isotope": "2H", "quadrupole_coupling_size_MHz": 0.19, "highest_NQR_line_MHz": 0.144}, "H8": {"Vzz_1e21_V_per_m2": 2.86, "asymmetry": 0.05, "isotope": "2H", "quadrupole_coupling_size_MHz": 0.198, "highest_NQR_line_MHz": 0.15}, "H9": {"Vzz_1e21_V_per_m2": 2.94, "asymmetry": 0.18, "isotope": "2H", "quadrupole_coupling_size_MHz": 0.203, "highest_NQR_line_MHz": 0.162}, "H10": {"Vzz_1e21_V_per_m2": 2.85, "asymmetry": 0.06, "isotope": "2H", "quadrupole_coupling_size_MHz": 0.197, "highest_NQR_line_MHz": 0.15}, "H11": {"Vzz_1e21_V_per_m2": 2.51, "asymmetry": 0.14, "isotope": "2H", "quadrupole_coupling_size_MHz": 0.174, "highest_NQR_line_MHz": 0.136}, "O1": {"Vzz_1e21_V_per_m2": -15.1, "asymmetry": 0.03, "isotope": "17O", "quadrupole_coupling_size_MHz": 9.35, "highest_NQR_line_MHz": 2.8}, "O2": {"Vzz_1e21_V_per_m2": -12.8, "asymmetry": 0.66, "isotope": "17O", "quadrupole_coupling_size_MHz": 7.9, "highest_NQR_line_MHz": 2.21}, "O3": {"Vzz_1e21_V_per_m2": 12.5, "asymmetry": 0.24, "isotope": "17O", "quadrupole_coupling_size_MHz": 7.74, "highest_NQR_line_MHz": 2.3}, "N": {"Vzz_1e21_V_per_m2": -7.07, "asymmetry": 0.35, "Vzz_axis": "at 83° to the line to its nearest atom, an H", "isotope": "14N", "quadrupole_coupling_size_MHz": 3.49, "highest_NQR_line_MHz": 2.92}}}, "structure": {"cell": {"a": 6.95, "b": 7.599, "c": 9.012, "alpha": 94.22, "beta": 97.38, "gamma": 99.59}, "sites": [["C", "2i", 0.0266, 0.3154, 0.4223], ["C", "2i", 0.0574, 0.6261, 0.3227], ["C", "2i", 0.0791, 0.5493, 0.6758], ["C", "2i", 0.085, 0.7453, 0.4525], ["C", "2i", 0.1584, 0.67, 0.2036], ["C", "2i", 0.2119, 0.9087, 0.4624], ["C", "2i", 0.2221, 0.0974, 0.8776], ["C", "2i", 0.2606, 0.5145, 0.6093], ["C", "2i", 0.2861, 0.8338, 0.214], ["C", "2i", 0.2786, 0.2006, 0.0296], ["C", "2i", 0.3127, 0.9528, 0.3426], ["H", "2i", 0.0369, 0.2026, 0.344], ["H", "2i", 0.0634, 0.0547, 0.8537], ["H", "2i", 0.1249, 0.6163, 0.7891], ["H", "2i", 0.1384, 0.5764, 0.1039], ["H", "2i", 0.2319, 1.0012, 0.563], ["H", "2i", 0.2734, 0.1835, 0.7934], ["H", "2i", 0.2969, -0.018, 0.8729], ["H", "2i", 0.3638, 0.8671, 0.1204], ["H", "2i", 0.3414, 0.3887, 0.4283], ["H", "2i", 0.4117, 0.0805, 0.3499], ["H", "2i", 0.4939, 0.6952, 0.8267], ["O", "2i", 0.1631, 0.2489, 0.1076], ["O", "2i", 0.4305, 0.593, 0.6627], ["O", "2i", 0.4734, 0.2355, 0.0712], ["N", "2i", 0.227, 0.3955, 0.4886]], "relaxed_in": "r²SCAN+rVV10", "starting_structure": "a measured one from the Crystallography Open Database"}, "ground_state": {"method": "r²SCAN+rVV10", "program": "dft", "energy_above_hull_meV_per_atom": 155, "magnetic_order": "none"}, "notes_on_the_results": {"notes": ["By Löwdin's projections, N's p orbital along the axis of Vzz holds 1.58 electrons, and the two across it 1.24 each on average. These counts move charge from anions to cations, so they compare only between sites with like neighbours, and to about 0.03 electron. In our tests such counts followed large changes of a gradient, but not always those of about 10%.", "Where the asymmetry is near 1, Vzz's sign and axis say little.", "The remaining notes are on the crystal's structure and ground state.", "Its volume ends 9% smaller than in the measured structure from which it began. The calculation leaves out thermal and zero-point expansion."]}, "run_times": {"this_property": ["r²SCAN+rVV10 single point with electric field gradients (52 atoms, 80 k-points): 11 s on 16 vCPUs (AMD EPYC).", "r²SCAN+rVV10 single point (52 atoms, 80 k-points): 37 s on 16 vCPUs (Intel Xeon).", "Together these used 13 vCPU-minutes."]}}